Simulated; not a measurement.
{"material": "amorphous Si₆₄Ba₃₆ oxide", "nominal_atomic_percent": {"Ba": 13.64, "O": 62.12, "Si": 24.24}, "how_its_cells_were_made": "The learned potential PET-MAD-S 1.6 cooled 6 melts of about 99 atoms (starting temperature 3900 to 4400 K) at 86 to 97 K/ps, with its pressure corrected to DFT's, to 45% of their starting temperature, and then to 300 K in a few ps. VASP, in r²SCAN+rVV10 without spin, then relaxed each glass's atoms and volume at 0 K. Springs kept the hot anions from pairing. So fast a quench leaves more disorder than a real glass has, and the composition may really crystallise or unmix.", "cell": "Number 3 of 6. One cell's values scatter about the glass's.", "atoms_in_the_cell": {"Ba": 14, "O": 62, "Si": 24}, "structure": {"method": "A learned potential's quench, last relaxed in r²SCAN+rVV10 by our DFT code.", "cubic_cell_side_angstrom": 11.588, "positions_angstrom": {"Ba": [[6.47, 3.26, 0.97], [9.51, 9.51, 10.82], [6.07, 11.04, 7.43], [6.73, 7.13, 1.24], [2.58, 9.15, 2.29], [8.6, 5.13, 9.23], [10.82, 1.61, 7.72], [5.73, 11.25, 0.65], [11.37, 6.84, 2.99], [9.69, 1.17, 3.0], [2.54, 2.02, 3.68], [8.11, 4.75, 4.9], [4.25, 5.37, 9.57], [3.94, 6.45, 5.19]], "O": [[7.49, 2.45, 3.6], [9.9, 7.81, 7.79], [8.6, 5.3, 0.26], [10.36, 0.43, 5.4], [2.24, 5.41, 0.02], [2.17, 4.18, 2.01], [5.14, 8.68, 9.21], [11.32, 4.92, 0.86], [0.88, 9.77, 10.21], [1.16, 2.86, 11.47], [4.11, 0.64, 8.16], [3.09, 6.6, 2.53], [4.68, 8.67, 0.25], [7.49, 8.81, 8.0], [9.32, 0.06, 9.08], [0.85, 3.9, 6.19], [6.53, 3.91, 10.01], [9.99, 10.01, 3.72], [5.04, 1.73, 2.95], [1.6, 0.35, 8.98], [6.61, 0.0, 4.29], [2.14, 2.65, 8.09], [4.32, 11.1, 5.31], [3.44, 10.41, 10.34], [8.09, 7.57, 5.74], [9.54, 8.31, 1.66], [9.81, 3.78, 6.69], [5.69, 4.65, 5.9], [5.21, 1.82, 10.65], [0.92, 8.04, 0.59], [10.76, 5.87, 5.3], [11.5, 9.59, 5.8], [4.93, 9.98, 2.87], [6.3, 6.75, 3.98], [2.8, 5.27, 7.49], [2.03, 11.04, 4.07], [9.01, 9.92, 6.25], [3.44, 3.29, 5.93], [5.11, 3.1, 8.03], [0.98, 7.76, 7.25], [7.69, 8.85, 3.37], [8.46, 10.73, 1.64], [7.12, 1.57, 8.75], [4.71, 5.12, 0.96], [9.96, 3.0, 9.85], [5.96, 9.15, 5.22], [1.64, 7.88, 4.62], [10.85, 1.0, 11.46], [0.59, 1.54, 2.11], [2.73, 7.9, 10.12], [9.49, 4.95, 2.74], [7.03, 10.85, 10.1], [2.48, 9.63, 6.39], [0.07, 7.4, 9.7], [1.77, 0.26, 0.06], [5.74, 2.02, 5.62], [9.56, 2.97, 0.96], [8.24, 1.36, 11.15], [6.34, 6.46, 8.5], [2.14, 0.68, 6.39], [11.24, 5.55, 7.92], [7.49, 7.86, 10.46]], "Si": [[11.38, 7.14, 8.12], [1.23, 8.67, 5.93], [4.04, 8.88, 10.4], [2.28, 3.87, 6.99], [1.18, 8.18, 10.64], [9.69, 4.62, 1.2], [1.21, 4.29, 0.64], [11.03, 4.8, 6.43], [6.62, 7.9, 9.11], [7.94, 0.51, 9.73], [8.68, 8.5, 6.95], [8.94, 9.5, 2.54], [10.24, 10.45, 5.29], [2.64, 1.09, 7.92], [3.22, 5.45, 1.45], [9.69, 2.13, 11.13], [5.92, 2.54, 9.4], [5.43, 10.44, 4.29], [0.71, 1.42, 0.54], [5.07, 3.29, 6.4], [1.93, 11.01, 10.26], [2.69, 10.99, 5.5], [6.21, 1.62, 4.07], [7.0, 8.04, 4.58]]}}, "density": {"method": "The volume that VASP's r²SCAN+rVV10 gave after the learned potential's quench.", "known_error": "It was 4% from the measured density (root mean square) in 45 oxide glasses and dense films.", "g_per_cm3": 3.83}, "thermal_conductivity": {"method": "Calculated by the harmonic theory of Allen and Feldman, in r²SCAN+rVV10 without spin, by our plane-wave PAW DFT code. That relaxed the cell's atoms again at its volume, to 0.003 eV/Å, and found its force constants by perturbation theory, at 500 eV and Γ. They were interpolated to 4×4×4 wavevectors, with the long-ranged forces of the Born charges. A mode's diffusivity sums its couplings to the others by the heat flux, and we gave that sum's delta function a Gaussian's standard deviation of 1.2 meV, which is four spacings of the lower half of the modes. The modes have Bose–Einstein statistics, and the structure is frozen at every temperature. Anharmonicity, the long free paths of sound waves, any electrons' heat and a film's interfaces are left out.", "known_error": "It usually reads low, and it failed its check on films. For about 55 bulk oxide glasses at room temperature, it gave a median 0.8 of the measured value, and 0.65 to 1.1 for eight in ten. About a quarter of those were measured as diffusivities, which we multiplied by our own heat capacities. For 19 oxide and nitride films the median was 0.8 too, but that range was 0.5 to 1.6, and it predicted the changes between one laboratory's films no better than assuming none. In–Zn and In–Ga–Zn oxides read 0.45 to 0.75, and no oxide of Hf or Zr could be checked. Other temperatures are nearly unchecked, and the cold values can be much lower still, as Si₃N₄'s was at 100 K.", "at_300_k_w_per_m_k": 0.51, "along_x_y_and_z_at_300_k_w_per_m_k": [0.577, 0.506, 0.446], "by_temperature_w_per_m_k": {"100 K": 0.306, "150 K": 0.385, "200 K": 0.439, "250 K": 0.479, "300 K": 0.51, "400 K": 0.553, "500 K": 0.581, "600 K": 0.599}}, "dielectric_response": {"method": "Perturbation theory in r²SCAN+rVV10 by our DFT code, on a shifted 2×2×2 mesh, with the ions' part from the harmonic modes at Γ. One soft mode can dominate that part in a cell.", "known_error": "These weren't themselves checked against measurements. In 356 oxide cells both constants were a median 2% above those of a method in VASP, whose static constant erred by about 25% against measured oxides. That one was 1.6 to 1.8 times too high for five of nine films with much La or Zr, and only 0.4 to 0.6 of the four highest measured constants, those of Nb₂O₅, SrTa₂O₆, LaLuO₃ and a bismuth borate.", "electronic_dielectric_constant": 2.68, "static_dielectric_constant": 8.89, "mean_born_charges_e": {"Ba": 2.62, "O": -1.79, "Si": 3.09}}, "run_times": ["r²SCAN+rVV10 relaxation, perturbation theory with a field and Allen–Feldman sums in our DFT code (100 atoms): 438 s on 16 vCPUs (AMD EPYC)."]}